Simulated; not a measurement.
{"formula": "Y3PtSn3", "space_group": "C2/m", "property": "plasma frequency and Fermi velocity", "method": {"name": "r²SCAN", "program": "The DFT code and BoltzTraP2 26.3.1", "known_error": "In our tests on 28 metals, its plasma frequencies missed the measured ones by 13% in the median and were mostly too high, most of all in the magnets Fe and FeSn, at 1.7 and 2.6 times the measured."}, "notes": ["BoltzTraP2 interpolated the bands from 3322 irreducible k-points. The sums over the Fermi surface are at 300 K, without spin–orbit coupling. The plasma frequency is Drude's, unscreened. All electrons are taken to have one mean free path λ, which isn't calculated. Correlations that make electrons heavier are left out."], "structure": {"cell": {"a": 11.121, "b": 4.505, "c": 14.937, "beta": 109.59}, "sites": [["Y", "4i", 0.0235, 0, 0.3791], ["Y", "4i", 0.0974, 0, 0.9232], ["Y", "4i", 0.2384, 0, 0.2356], ["Pt", "4i", 0.2546, 0, 0.6177], ["Sn", "4i", 0.3553, 0, 0.465], ["Sn", "4i", 0.3703, 0, 0.9237], ["Sn", "4i", 0.4782, 0, 0.7667]], "relaxed_in": "r²SCAN", "starting_structure": "a calculated one from the Alexandria database"}, "values": {"plasma_frequency_eV": 2.44, "rms_fermi_velocity_1e5_m_per_s": 3.28, "resistivity_times_mean_free_path_1e-16_ohm_m2": 29.6, "lowest_plasma_frequency_eV": 1.95, "highest_plasma_frequency_eV": 2.7, "resistivity_times_mean_free_path_along_best_axis_1e-16_ohm_m2": 23.3, "resistivity_times_mean_free_path_along_worst_axis_1e-16_ohm_m2": 44.3}, "ground_state": {"method": "r²SCAN", "program": "dft", "energy_above_hull_meV_per_atom": 27, "magnetic_order": "none"}, "notes_on_the_results": {"notes": ["The plasma frequency is 2.70 eV at 2° from a, 2.58 along b and 1.95 at 2° from the normal to the ab plane, with a root mean square of 2.44. On their own k-mesh, these sums have 0.53 states per eV and atom at the Fermi level.", "The resistivity times λ is 23.3 × 10⁻¹⁶ Ω m² along a, 27.9 along b and 44.3 normal to the ab plane, with a harmonic mean of 29.6."]}, "run_times": {"this_property": ["r²SCAN single point with band energies, 11 runs (14 atoms, 144 k-points): from 15 s (bands at 69 k-points) to 1.7 min (bands at 1,108 k-points) on 16 vCPUs, summing to 10 min.", "BoltzTraP2, band interpolation and Boltzmann transport, 4 runs (14 atoms, 8 bands): from 3 s (69 irreducible k-points) to 7 s (1,256 irreducible k-points) on 4 vCPUs (AMD EPYC), summing to 16 s.", "BoltzTraP2, band interpolation and Boltzmann transport (14 atoms, 8 bands, 3,322 irreducible k-points): 76 s on 32 vCPUs (AMD EPYC).", "Together these used 3.5 vCPU-hours."]}}